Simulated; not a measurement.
{"material": "amorphous SiO₂/largely crystalline HfO₂ with an oxide layer of 75% P and 25% Po", "family": "dipole layers between amorphous silica and largely crystalline hafnia", "design": {"dopant": "P", "codopant": "Po", "share": 25}, "added_cations_1e14_per_cm2": {"P": 5.44, "Po": 1.81}, "method": "Learned potentials made this structure. NEP89 quenched the two films, and PET-MAD relaxed them, and then, with every mass set to 25 u, melted the middle of the stack at 5000 K, held it at 3200 K for 4.5 ps, cooled it to 1400 K in 9 ps and then to 100 K, and relaxed it. r²SCAN at 500 eV (PAW, Γ point, dipole correction) then relaxed it for up to 12 steps, towards 0.12 eV/Å. Atoms tagged 0 stayed where the potentials put them, and those tagged 2 moved as one body. The undoped stacks' and crystalline oxides' values were calculated beforehand in the DFT code, with the same PAW files. A threshold shift is the vacuum step of a blank, which is the same stack with a layer of HfO₂, less this stack's. In trials with P alone, no chain of bonds joined the silica to the hafnia in 3 of 16 cells. The shift of such a cell is that of two separate faces with the oxide between them, and not of a bonded gate stack.", "check_against_measurements": "This method missed its check: for six elements, differences between mean shifts were 0.32 V off, where 0.25 was allowed and predicting no change gives 0.44. That supports a large change's direction, and not its size. The other quantities are unchecked. No measured shift was compared for P. No measured shift was compared for Po.", "limits": "There is no silicon channel, gate metal or fixed charge, and the layer was put at the interface by hand. The potentials have no explicit long-range electrostatics. PET-MAD's energies favour large dipoles more than r²SCAN's do, so it probably exaggerates differences between layers. The slab's free faces can set its gap. The melt's height is fixed by an assumed volume for each oxide, which the added thickness mostly repeats.", "note": "This is one small glass. Its step scatters from glass to glass by 0.6 to 1.2 V, depending on the layer, so only the mean of many is a prediction. A state's shares are as the DFT code divides it among the atoms, and another division would give other shares.", "zero_of_the_shifts": "The blank only adds HfO₂ to HfO₂, which should shift nothing, yet its vacuum step lies 0.26 ± 0.05 V from that of the stack with no layer, for an unknown cause. So the zero of these shifts is unsure by about that much, and those from the blank were mostly more negative than the measured ones.", "threshold_shift_of_all_cells_V": {"mean": -1.216, "standard_error": 0.086, "cells": 121, "mean_from_the_stack_with_no_layer": -0.967}, "r2SCAN": {"vacuum_step_hafnia_less_silica_eV": -0.739, "slab_gap_eV": 3.261, "highest_filled_state_shares": {"Si": 0.0, "O": 0.93, "Hf": 0.07, "Po": 0.0, "P": 0.0}, "lowest_empty_state_shares": {"Si": 0.03, "O": 0.47, "Hf": 0.01, "Po": 0.48, "P": 0.01}, "threshold_shift_V": -0.789, "largest_force_left_eV_per_angstrom": 0.097, "dopants": {"P": {"effective_coordination_number": 3.87, "oxygen_bond_angstrom": 1.538, "share_of_its_oxygens_on_Si": 0.09, "share_of_its_oxygens_on_Hf": 0.5}, "Po": {"effective_coordination_number": 4.06, "oxygen_bond_angstrom": 2.093, "share_of_its_oxygens_on_Si": 0.22, "share_of_its_oxygens_on_Hf": 0.22}}, "Si_O_Si_bridges": 46, "oxygens_on_one_Si": 4, "O_O_bonds": 0}, "structure_from_the_learned_potentials": {"cell_angstrom": [10.5, 10.5, 30.0], "elements": "Si O O O O O O O O O Si O Si O O Si Si Si O O O O Si O O O O O Si O O Si O O O Si Si O O O O O O O O Si O Si O O Si Si Si O Si Si Si Si O O Si O O Si O O O Si O O Si O O O Hf Hf Hf O O Hf Hf O O O O Hf O O O Hf O O Hf O O O Hf O O Hf Hf Hf O Hf O O O O Hf O Hf O O O Hf Hf O O O O Hf O Hf O Hf O O O O Hf O O O O O O O Hf O O O O Hf Hf O O O O O O O O Po P P P O O O O O Po O P O O O O O P P", "tags": "101111111000101100001001001001001111110001001000101111111000110011000111211211111111222211121212121221211221222221112122212122121222112111211222111111111111111111111111111", "positions_angstrom": [[6.708, 4.365, 11.812], [1.604, 3.578, 8.519], [8.983, 1.667, 9.464], [0.308, 2.973, 10.705], [7.834, 5.502, 11.894], [8.112, 9.677, 9.704], [7.051, 0.287, 11.846], [5.816, 4.702, 10.437], [5.499, 9.373, 10.384], [5.848, 6.997, 8.881], [1.526, 3.075, 6.985], [8.261, 9.441, 5.254], [7.967, 1.487, 12.442], [1.726, 1.472, 6.92], [9.871, 7.014, 11.764], [0.764, 6.948, 10.96], [8.939, 3.014, 5.9], [4.393, 4.19, 6.927], [9.164, 0.213, 7.377], [5.529, 4.785, 5.869], [4.189, 1.19, 10.197], [5.599, 0.946, 6.083], [9.341, 0.075, 5.76], [3.463, 8.076, 15.06], [7.541, 5.536, 7.439], [2.897, 3.779, 6.322], [4.473, 2.663, 12.395], [0.413, 10.182, 5.498], [8.28, 0.438, 8.698], [1.928, 7.161, 12.038], [4.138, 5.215, 8.16], [7.196, 8.347, 5.886], [1.005, 5.472, 10.286], [7.458, 8.138, 11.682], [0.636, 0.321, 9.918], [10.185, 1.496, 10.524], [1.387, 9.47, 9.375], [5.893, 4.529, 13.239], [1.435, 9.415, 7.738], [3.192, 10.084, 5.85], [8.231, 4.339, 5.197], [9.509, 1.229, 11.968], [5.116, 2.912, 7.623], [6.744, 0.899, 8.413], [8.386, 6.734, 9.625], [7.1, 5.345, 5.879], [7.702, 2.66, 6.924], [7.386, 6.855, 8.382], [2.884, 9.455, 10.001], [7.171, 6.848, 5.199], [1.408, 3.941, 10.048], [4.938, 5.772, 9.498], [3.457, 2.097, 11.29], [7.41, 2.903, 11.853], [4.296, 10.152, 9.665], [8.369, 6.863, 11.244], [7.014, 9.493, 10.904], [1.708, 10.411, 6.482], [7.702, 8.119, 7.416], [9.097, 1.572, 5.109], [4.37, 4.005, 13.325], [3.532, 3.493, 14.647], [4.488, 10.1, 8.079], [6.295, 1.896, 7.221], [0.7, 8.085, 9.814], [1.984, 0.844, 19.615], [5.653, 8.899, 5.904], [4.717, 10.113, 6.47], [10.487, 3.394, 6.411], [2.808, 3.461, 10.713], [3.45, 6.683, 12.039], [3.891, 6.462, 10.498], [4.683, 5.99, 24.891], [9.895, 3.99, 19.441], [5.381, 2.99, 19.469], [6.122, 9.494, 23.364], [0.428, 8.73, 17.524], [0.08, 5.164, 17.049], [1.609, 10.097, 16.695], [0.046, 0.598, 20.327], [1.964, 7.696, 20.776], [5.996, 2.3, 17.616], [0.928, 2.529, 21.272], [7.29, 4.003, 19.205], [2.242, 5.992, 24.84], [0.872, 2.493, 23.359], [9.934, 9.492, 24.891], [5.007, 0.743, 23.073], [2.224, 5.055, 18.989], [7.283, 0.546, 20.658], [8.789, 5.944, 20.924], [10.256, 7.743, 23.076], [4.95, 7.557, 20.161], [5.008, 7.741, 23.078], [4.117, 6.775, 18.361], [10.258, 4.243, 23.075], [0.273, 0.91, 16.497], [2.242, 2.493, 24.832], [6.847, 7.672, 18.956], [8.788, 4.241, 24.468], [6.125, 2.492, 23.369], [8.395, 3.917, 20.867], [9.934, 5.992, 24.891], [7.98, 7.694, 20.845], [6.235, 6.437, 21.204], [5.008, 4.241, 23.077], [2.283, 0.74, 22.877], [3.55, 6.42, 20.87], [0.873, 5.993, 23.365], [2.242, 9.496, 24.838], [3.535, 4.24, 24.465], [7.493, 2.495, 24.847], [7.536, 4.238, 22.884], [1.4, 7.936, 18.932], [1.974, 4.161, 20.783], [8.893, 4.261, 17.846], [7.535, 0.748, 22.884], [5.166, 0.972, 19.898], [7.534, 7.742, 22.883], [4.683, 9.491, 24.888], [3.536, 0.74, 24.463], [3.65, 3.006, 20.577], [6.122, 5.991, 23.367], [2.637, 5.587, 16.685], [3.537, 7.741, 24.466], [7.492, 9.496, 24.838], [6.311, 9.254, 21.205], [2.285, 4.244, 22.879], [3.628, 9.086, 20.611], [8.787, 7.742, 24.467], [9.936, 2.491, 24.888], [10.256, 0.742, 23.073], [9.524, 10.014, 15.856], [1.025, 5.939, 21.31], [4.683, 2.49, 24.891], [6.534, 2.617, 21.21], [0.97, 9.502, 21.299], [3.397, 0.629, 20.807], [7.493, 5.993, 24.84], [8.844, 9.649, 20.676], [0.841, 7.326, 16.127], [2.285, 7.742, 22.882], [0.872, 9.492, 23.363], [8.788, 0.742, 24.467], [7.96, 1.279, 14.04], [7.525, 0.594, 18.632], [0.801, 2.828, 16.014], [7.853, 5.953, 17.364], [3.406, 10.073, 13.401], [2.259, 1.269, 12.065], [4.382, 7.833, 12.71], [5.572, 9.373, 14.244], [1.508, 3.257, 14.219], [1.133, 5.849, 16.196], [3.4, 5.456, 18.098], [1.948, 0.11, 13.142], [10.272, 0.261, 18.368], [3.474, 5.243, 12.79], [8.935, 1.842, 20.735], [0.948, 9.655, 12.69], [1.498, 1.002, 14.36], [7.715, 9.786, 14.861], [8.477, 2.326, 17.062], [7.742, 7.458, 17.669], [1.136, 5.29, 14.763], [9.108, 7.948, 18.176], [7.218, 8.201, 16.463], [4.413, 4.324, 18.119], [6.809, 0.484, 16.243], [7.216, 1.427, 17.398], [4.207, 8.761, 14.011]]}, "structure_after_r2SCAN": {"cell_angstrom": [10.5, 10.5, 30.0], "elements": "Si O O O O O O O O O Si O Si O O Si Si Si O O O O Si O O O O O Si O O Si O O O Si Si O O O O O O O O Si O Si O O Si Si Si O Si Si Si Si O O Si O O Si O O O Si O O Si O O O Hf Hf Hf O O Hf Hf O O O O Hf O O O Hf O O Hf O O O Hf O O Hf Hf Hf O Hf O O O O Hf O Hf O O O Hf Hf O O O O Hf O Hf O Hf O O O O Hf O O O O O O O Hf O O O O Hf Hf O O O O O O O O Po P P P O O O O O Po O P O O O O O P P", "tags": "101111111000101100001001001001001111110001001000101111111000110011000111211211111111222211121212121221211221222221112122212122121222112111211222111111111111111111111111111", "positions_angstrom": [[6.757, 4.349, 11.745], [1.604, 3.578, 8.519], [9.009, 1.664, 9.448], [0.349, 2.929, 10.716], [7.916, 5.451, 11.813], [8.119, 9.691, 9.722], [7.073, 0.239, 11.921], [5.835, 4.695, 10.399], [5.518, 9.39, 10.385], [5.848, 6.997, 8.881], [1.526, 3.075, 6.985], [8.261, 9.441, 5.254], [7.966, 1.489, 12.441], [1.726, 1.472, 6.92], [9.9, 7.022, 11.746], [0.801, 6.932, 10.965], [8.939, 3.014, 5.9], [4.393, 4.19, 6.927], [9.164, 0.213, 7.377], [5.529, 4.785, 5.869], [4.212, 1.202, 10.232], [5.599, 0.946, 6.083], [9.341, 0.075, 5.76], [3.5, 8.187, 15.121], [7.541, 5.536, 7.439], [2.897, 3.779, 6.322], [4.487, 2.711, 12.435], [0.413, 10.182, 5.498], [8.28, 0.438, 8.698], [1.952, 7.176, 12.047], [4.138, 5.215, 8.16], [7.196, 8.347, 5.886], [1.028, 5.446, 10.32], [7.454, 8.093, 11.651], [0.637, 0.282, 9.939], [10.192, 1.469, 10.531], [1.408, 9.456, 9.376], [5.989, 4.566, 13.187], [1.435, 9.415, 7.738], [3.192, 10.084, 5.85], [8.231, 4.339, 5.197], [9.497, 1.196, 11.96], [5.116, 2.912, 7.623], [6.744, 0.899, 8.413], [8.418, 6.742, 9.594], [7.1, 5.345, 5.879], [7.702, 2.66, 6.924], [7.386, 6.855, 8.382], [2.902, 9.468, 10.0], [7.171, 6.848, 5.199], [1.43, 3.917, 10.059], [4.938, 5.776, 9.498], [3.484, 2.122, 11.326], [7.402, 2.867, 11.767], [4.314, 10.17, 9.673], [8.403, 6.852, 11.214], [7.028, 9.482, 10.928], [1.708, 10.411, 6.482], [7.702, 8.119, 7.416], [9.097, 1.572, 5.109], [4.472, 4.068, 13.347], [3.737, 3.617, 14.745], [4.488, 10.1, 8.079], [6.295, 1.896, 7.221], [0.755, 8.051, 9.803], [1.964, 1.179, 19.855], [5.653, 8.899, 5.904], [4.717, 10.113, 6.47], [10.487, 3.394, 6.411], [2.846, 3.472, 10.705], [3.485, 6.734, 12.074], [3.935, 6.482, 10.534], [4.647, 6.321, 25.127], [9.82, 4.326, 19.654], [5.329, 3.292, 19.708], [6.086, 9.824, 23.601], [0.415, 8.915, 17.73], [0.034, 5.225, 17.127], [1.659, 10.212, 16.875], [0.009, 0.907, 20.529], [1.922, 8.021, 21.021], [5.935, 2.596, 17.841], [0.877, 2.866, 21.503], [7.218, 4.333, 19.446], [2.206, 6.323, 25.076], [0.836, 2.823, 23.595], [9.898, 9.823, 25.127], [4.971, 1.074, 23.309], [2.165, 5.343, 19.211], [7.24, 0.863, 20.877], [8.737, 6.267, 21.149], [10.22, 8.073, 23.313], [4.903, 7.866, 20.384], [4.972, 8.072, 23.314], [4.053, 7.059, 18.568], [10.222, 4.574, 23.311], [0.426, 1.104, 16.718], [2.206, 2.823, 25.069], [6.8, 7.985, 19.192], [8.752, 4.572, 24.704], [6.089, 2.823, 23.606], [8.344, 4.235, 21.099], [9.898, 6.322, 25.127], [7.942, 8.015, 21.092], [6.19, 6.775, 21.438], [4.972, 4.572, 23.313], [2.247, 1.071, 23.114], [3.506, 6.734, 21.086], [0.837, 6.324, 23.601], [2.206, 9.827, 25.074], [3.499, 4.57, 24.701], [7.457, 2.826, 25.083], [7.5, 4.568, 23.12], [1.355, 8.163, 19.156], [1.943, 4.486, 21.026], [8.803, 4.575, 18.079], [7.499, 1.078, 23.12], [5.136, 1.284, 20.141], [7.498, 8.073, 23.119], [4.647, 9.822, 25.125], [3.5, 1.071, 24.699], [3.614, 3.311, 20.831], [6.086, 6.322, 23.603], [2.598, 5.799, 16.9], [3.501, 8.071, 24.702], [7.456, 9.826, 25.074], [6.274, 9.581, 21.44], [2.249, 4.574, 23.115], [3.585, 9.4, 20.823], [8.751, 8.072, 24.703], [9.9, 2.821, 25.124], [10.22, 1.072, 23.309], [9.554, 10.338, 16.011], [0.991, 6.268, 21.544], [4.647, 2.82, 25.128], [6.5, 2.94, 21.443], [0.932, 9.828, 21.524], [3.359, 0.943, 21.062], [7.457, 6.324, 25.076], [8.804, 9.979, 20.876], [0.743, 7.456, 16.346], [2.249, 8.072, 23.119], [0.836, 9.823, 23.599], [8.752, 1.072, 24.704], [7.948, 1.427, 14.046], [7.491, 0.895, 18.818], [1.203, 2.953, 16.27], [7.823, 6.295, 17.583], [3.492, 10.182, 13.474], [2.292, 1.318, 12.115], [4.38, 7.903, 12.756], [5.66, 9.388, 14.271], [1.719, 3.414, 14.448], [1.104, 5.988, 16.36], [3.346, 5.733, 18.325], [2.018, 0.218, 13.262], [10.315, 0.497, 18.55], [3.537, 5.292, 12.834], [8.896, 2.152, 20.926], [1.011, 9.738, 12.884], [1.635, 1.154, 14.463], [7.71, 10.084, 15.11], [8.406, 2.673, 17.273], [7.704, 7.79, 17.918], [1.219, 5.438, 14.925], [9.074, 8.264, 18.431], [7.196, 8.565, 16.73], [4.359, 4.604, 18.357], [6.803, 0.859, 16.391], [7.17, 1.752, 17.606], [4.262, 8.846, 14.066]]}, "run_times": ["melt and quench of 2 cells with the learned potential PET-MAD, 64 runs (171 atoms): 2,550 to 6,141 s each on 4 vCPUs (AMD EPYC, Intel Xeon).", "r²SCAN relaxation, 126 runs (171 atoms): 370 to 3,231 s each on 16 vCPUs (AMD EPYC, Intel Xeon).", "HSE06 single point, 4 runs (171 atoms): 713 to 1,000 s each on 16 vCPUs (AMD EPYC)."]}